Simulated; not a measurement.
{"formula": "NaPO3", "space_group": "P-1", "property": "point defect", "of": {"defect": "Mg on Na's site", "site": ["Na", "2i", 0.256, 0.4769, 0.0148]}, "method": {"name": "r²SCAN supercell at one k-point, searched from several starting structures in PBEsol, corrected for its size, and set against HSE06's band edges", "program": "VASP 6.6.1, with our DFT code for the band edges and the permittivity, and pydefect 0.10.1 for the correction"}, "notes": ["This Mg has its usual valence at a charge of +1, so at −1 the last electrons may be trapped on the host's atoms beside it, or lie in its own 3s shell. Only the nearest neighbours are listed, so longer bonds may be left out. HSE06 often makes so wide a gap too narrow, by a few tenths of an eV or, in the widest, by over 2 eV, so levels may lie further from one edge or both than is given, and one just inside the true gap may be missed. The edges' error also passes into the formation energies of charged states, and of those with a shallow or localised carrier.", "The remaining notes are on the crystal's structure and ground state.", "The gap in r²SCAN is typically 20 to 30% too narrow, by our tests."], "caution": "Some of these results are doubtful; see the notes after them.", "values": {"host_band_gap_eV": 7.2, "stable_charges": [1], "further_charges_may_be_stable": true, "transition_levels": [], "formation_energy_with_fermi_level_at_valence_band_top_eV": {"+1": -3.02}, "formation_energy_with_fermi_level_in_mid_gap_eV": 0.58, "growth_for_these_energies": {"favours_the_defect": "most", "chemical_potentials_from_elements_at_0_K_eV": {"Mg": -3.79, "Na": -2.13}, "in_equilibrium_with": ["elemental P", "solid Na₂MgP₂O₇ (structure by analogy)", "solid Na₃Mg₂P₅O₁₆ from the Materials Project"]}}, "structure": {"cell": {"a": 7.017, "b": 7.066, "c": 7.832, "alpha": 93.61, "beta": 103.12, "gamma": 90.01}, "sites": [["Na", "2i", 0.0551, 0.2516, 0.2799], ["Na", "2i", 0.256, 0.4769, 0.0148], ["Na", "2i", 0.4215, 0.7434, 0.7017], ["P", "2i", 0.0405, 0.7369, 0.3187], ["P", "2i", 0.2806, 0.9461, 0.1162], ["P", "2i", 0.3792, 0.2644, 0.6784], ["O", "2i", 0.0431, 0.5623, 0.2016], ["O", "2i", 0.1271, 0.7334, 0.5099], ["O", "2i", 0.132, 0.9133, 0.2424], ["O", "2i", 0.1772, 0.1839, 0.7105], ["O", "2i", 0.2424, 0.8062, 0.962], ["O", "2i", 0.2755, 0.1541, 0.0956], ["O", "2i", 0.3658, 0.2694, 0.4873], ["O", "2i", 0.4415, 0.4381, 0.7968], ["O", "2i", 0.4893, 0.9124, 0.247]], "relaxed_in": "r²SCAN", "starting_structure": "a calculated one from the Materials Project"}, "ground_state": {"method": "r²SCAN", "program": "our DFT code", "energy_above_hull_meV_per_atom": 0, "magnetic_order": "none"}, "notes_on_the_results": {"notes": ["Charges from +1 to −1 were calculated, in a supercell of 90 atoms whose images lie 10.0 Å apart. There, at one mean-value k-point, away from Γ, VASP relaxed 13 defect structures with PBEsol, and then, with r²SCAN, the best at each charge that the defect held. A relaxation stops, often at its first step in the second functional, once it is predicted to gain under 4 meV more in the first or 8 meV in the second, and that gain is counted. One that runs out of steps may have up to 50 meV left. The size correction (after Kumagai and Oba) uses a static permittivity of 4.6 to 5.8 by axis. Of three sites it is on the one that is lowest at a charge of +1, by 0.13 and 0.14 eV in PBEsol. Its other charges were started only there, and on another site its levels may differ.", "Aligned by the mean electrostatic potential, HSE06's valence-band top lies 0.85 eV below r²SCAN's, and its conduction-band bottom 0.33 eV above r²SCAN's, whose gap is 6.02 eV with the supercell's settings. Unless it is said below, a deep level stays put while those edges move, so its depth changes by that edge's shift.", "At a charge of +1, it has 6 O at 2.09 to 2.33 Å, where Na had 6 O at 2.35 to 2.40 Å. At a charge of −1, it has 6 O at 2.01 to 2.51 Å, where Na had 6 O at 2.35 to 2.40 Å, and one P atom has moved 1.3 Å off its site.", "At a charge of −1 the extra electrons spread widely from each of the search's usual starting structures that settled in PBEsol, whose conduction band lies too low. So four distorted starting structures were relaxed again at a k-point where that band lies 0.70 eV higher. The lowest structure that kept those electrons localised was relaxed in r²SCAN at the usual k-point, and kept them there too.", "At a charge of −1, but for the move of the conduction-band bottom to HSE06's, electrons are bound hardly more deeply than in the perfect crystal, if at all, and may lie on the host. So that charge isn't counted. Whether a charge more negative than +1 is stable isn't known, since that turns on an energy that this method can't give.", "These numbers aren't settled, and are only for information. With the Fermi level at the valence-band top, the formation energy came out at 3.36 eV at a charge of 0 and 7.25 eV at −1. Counted from the valence-band top, the runs put the level (+1/−1) at 5.14 eV.", "O₂ is taken as no richer than at 1000 K and 1 bar, and all else is at 0 K. With the Fermi level less than 3.02 eV above the valence-band top its energy is below zero, so it would form until it had pushed the Fermi level back."], "on_the_method": {"known_error": "Twenty donors' levels were 0.15 eV from measured ones on average, but the seven deeper than 0.1 eV were 0.4 off and the worst 1.4; formation energies were 0.5 eV off for Schottky and Frenkel pairs, nearly all in halides, and a like calculation of neutral oxygen vacancies was 0.8 eV off."}}, "run_times": {"this_property": ["Our DFT code, r²SCAN single point (30 atoms, 24 k-points): 26 s on 4 vCPUs (Intel Xeon Platinum 8259CL).", "Our DFT code, HSE06 single point with band energies (30 atoms, 18 k-points, bands at 1 k-point): 1.8 min on 16 vCPUs (AMD EPYC).", "Our DFT code, r²SCAN single point with band energies (30 atoms, 48 k-points, bands at 4 k-points): 10 s on 16 vCPUs (AMD EPYC).", "Our DFT code, r²SCAN DFPT Γ-point phonons, permittivity and Born charges with their ground state (30 atoms, 24 k-points, further k-points of its own for the field's response): 53 s on 16 vCPUs (AMD EPYC).", "pydefect, finite-size charge corrections, 13 runs: 2 to 4 s each on 4 vCPUs (AMD EPYC), summing to 37 s.", "Its runs, timed or not, include those on the perfect crystal, and any on an element, but not those behind its hull of competing phases."]}}